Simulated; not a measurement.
{"formula": "Ge", "space_group": "Fd-3m", "property": "a dopant's or impurity's charge states, levels and formation energy", "of": {"defect": "interstitial Fe"}, "series": ["Guests between the atoms in Ge (Fd-3m)", "Fe between the atoms in different crystals"], "results": {"r²SCAN": {"method": {"name": "r²SCAN supercell at one k-point, searched from several starting structures in PBEsol, corrected for its size, and set against HSE06's band edges, with the energies of the states that are stable or nearly so from a larger supercell of 128 atoms at four k-points", "program": "VASP 6.6.1 for the supercells and the alignment of the band edges, and our DFT code for the host's permittivities, gap in HSE06 and competing phases, with our own scripts for the search, the relaxations and the size correction", "known_error": "As it's run here, against 10 measured levels of interstitials (all in Si or Ge), this method was 0.08 eV off on average, or 7% of the gap (18% at worst), where guessing mid-gap is 27% off. Any that it didn't find in the gap (2) count as at its edge. That passed our mark. For impurities of all sorts it missed our pass mark in Ge, since it lacked over a fifth of the levels and it often mistook the change from one guest to another: 29 levels were 24% of the gap off on average, and mostly too high. The tests of the method as it's run here weren't blind: the calculation, and our rules for which values count, were refined after results on those cases had been seen, though nothing was fitted to them. Formation energies were checked only for 8 interstitial 3d metals in Si, and were 0.43 eV (16%) from measured ones on average, and mostly too low.", "formation_energies": "They are VASP's, all lowered by 0.03 eV, which is our DFT code's difference from it on single points at a charge of +1, each with its own elements. That is because VASP's PAW files here are lighter."}, "values": {"host_band_gap_in_HSE06_eV": 0.76, "stable_charges": [1, 0], "further_charges_may_be_stable": true, "transition_levels": [{"charges": "+1/0", "above_valence_band_eV": 0.46, "below_conduction_band_eV": 0.3}], "formation_energy_with_fermi_level_at_valence_band_top_eV": {"+2": 2.6, "+1": 2.26, "0": 2.71, "-1": 4.04}, "formation_energy_with_fermi_level_in_mid_gap_eV": 2.64, "growth_for_these_energies": {"favours_the_defect": "most", "chemical_potentials_from_elements_at_0_K_eV": {"Fe": -0.11}, "in_equilibrium_with": ["solid Fe₃Ge from the Materials Project"]}, "unpaired_electrons": {"+1": 3, "0": 2}, "capture_of_a_carrier": {"check_of_the_relaxation_energy": {"method": "r²SCAN in VASP, on its own structures, corrected for each cell's size", "in_the_first_supercell_at_one_k_point_eV": 0.12}, "charge_before": 0, "captures": "hole", "zero_phonon_line_eV": 0.46, "relaxation_energy_eV": 0.12, "mean_phonon_energy_meV": 20, "huang_rhys_factor": 5.8, "classical_barrier_to_nonradiative_capture_eV": 0.24, "emission_peak_if_radiative_eV": 0.34, "emission_width_at_300_K_eV": 0.19}}, "bader_charges": {"method": "Bader's partition of r²SCAN's density in our DFT code, on VASP's structures and spins, in units of e. They are usually much smaller than formal charges.", "by_the_cell's_charge": {"+1": {"guest": 0.49, "nearest_neighbours": [{"element": "Ge", "count": 10, "mean_charge": -0.06, "in_the_perfect_crystal": 0.0}]}, "0": {"guest": 0.33, "nearest_neighbours": [{"element": "Ge", "count": 10, "mean_charge": -0.06, "in_the_perfect_crystal": 0.0}]}}}, "second_code": {"method": "Our DFT code repeated the stable states in r²SCAN as single points on VASP's structures and spins, with its own PAW files and its own energies of the elements. It then searched each for a lower electronic state, with the spin free and the atoms held. The structures, the band edges, any change in a larger supercell and any hydrogen-like estimate are taken from the first calculation, so those aren't checked.", "levels_above_valence_band": {"(+1/0)": {"VASP_eV": 0.46, "dft_eV": 0.47, "difference_as_percent_of_the_gap": 1.1}}, "formation_energy_from_the_elements_in_mid_gap": {"VASP_eV": 2.56, "dft_eV": 2.53, "difference_as_percent": -1.1}, "search_by_charge": {"+1": "It found no state more than 0.05 eV lower.", "0": "It found no state more than 0.05 eV lower."}}}, "HSE06": {"method": {"name": "HSE06 supercell at one k-point, with the atoms relaxed from where r²SCAN left them after a search in PBEsol, and corrected for its size, with r²SCAN's changes of energy in a larger supercell of 128 atoms at four k-points", "program": "Our DFT code, after the semilocal runs in VASP 6.6.1, with our own scripts for the search, the relaxations and the size correction", "known_error": "As it's run here, against 9 measured levels of interstitials (all in Si or Ge), this method was 0.13 eV off on average, or 12% of the gap (28% at worst), where guessing mid-gap is 26% off. Any that it didn't find in the gap (2) count as at its edge. That missed our pass mark, since it lacked over a fifth of the levels. It gave no value for 1 more. For impurities of all sorts it missed our pass mark in Ge, since it lacked over a fifth of the levels and it often mistook the change from one guest to another: 30 levels were 24% of the gap off on average, and mostly too high. The tests of the method as it's run here weren't blind: the calculation, and our rules for which values count, were refined after results on those cases had been seen, though nothing was fitted to them."}, "values": {"host_band_gap_eV": 0.76, "stable_charges": [1, 0], "further_charges_may_be_stable": true, "transition_levels": [{"charges": "+1/0", "above_valence_band_eV": null, "below_conduction_band_eV": null}]}}, "DD-RSH-CAM": {"method": {"name": "DD-RSH-CAM supercell at one k-point, with the atoms relaxed from where r²SCAN left them after a search in PBEsol, and also from where the other hybrid did, and corrected for its size, with r²SCAN's changes of energy in a larger supercell of 128 atoms at four k-points", "program": "Our DFT code, after the semilocal runs in VASP 6.6.1, with our own scripts for the search, the relaxations and the size correction", "known_error": "As it's run here, against 9 measured levels of interstitials (all in Si or Ge), this method was 0.23 eV off on average, or 20% of the gap (54% at worst), and mostly too high, where guessing mid-gap is 26% off. Any that it didn't find in the gap (2) count as at its edge. That missed our pass mark, since it lacked over a fifth of the levels. It gave no value for 1 more. For impurities of all sorts it missed our pass mark in Ge, since it lacked over a fifth of the levels and it often mistook the change from one guest to another: 30 levels were 23% of the gap off on average, and mostly too high. The tests of the method as it's run here weren't blind: the calculation, and our rules for which values count, were refined after results on those cases had been seen, though nothing was fitted to them."}, "values": {"host_band_gap_eV": 0.71, "stable_charges": [2, 1, 0], "further_charges_may_be_stable": true, "transition_levels": [{"charges": "+2/+1", "above_valence_band_eV": 0.26, "below_conduction_band_eV": 0.45}, {"charges": "+1/0", "above_valence_band_eV": null, "below_conduction_band_eV": null}]}}}, "formation_energy_from_the_elements_in_mid_gap": {"about": "The guest comes from its element at 0 K, and any atom that it replaces returns to its own, so no compound limits their chemical potentials. The Fermi level is in the middle of HSE06's gap, and each method has its own lowest charge there. The elements have r²SCAN's structures and magnetic orders in each method, but for weak moments and moves worth under 0.05 eV, and any change that r²SCAN found in a larger supercell is added in each. Unless it's noted otherwise, the r²SCAN and rev-vdW-DF2 values are VASP's, shifted by our DFT code's difference from it on single points in r²SCAN. The HSE06 value comes from the same code and supercells as its levels, with no dispersion forces. The rev-vdW-DF2 value comes from single points in VASP on r²SCAN's structures and spins, at each charge within 0.5 eV of the lowest in r²SCAN. HSE06's and rev-vdW-DF2's formation energies haven't been checked against measurements. The charge in mid-gap is +1 in r²SCAN, 0 in rev-vdW-DF2.", "r²SCAN": {"program": "VASP, shifted towards our DFT code", "charge": 1, "energy_eV": 2.53}, "HSE06": {"no_value": "It isn't settled in this method."}, "rev-vdW-DF2": {"program": "VASP, shifted towards our DFT code", "charge": 0, "energy_eV": 2.49}, "agreement": {"on_the_sign": "they agree", "spread_eV": 0.04, "spread_as_percent_of_the_mean_size": 2}}, "explaining_quantities": {"about": "These are for the first supercell, and the charges that came out stable, except those whose energy is only an estimate. Each functional relaxes from the last one's structure, and stops once it's predicted to gain under 8 meV more (16 in r²SCAN, after its first step), so distances may be a few hundredths of an Å off its own minimum, or still the last one's. One k-point can split bonds that should be equal, by as much as 6% for a soft centre in a narrow gap, and so a splitting of that size doesn't show a real distortion. A guest's move off its site may be false too. Orbitals are Kohn–Sham ones at the supercell's one k-point, which misses the band edges, and count from that functional's own valence-band top with no correction for the cell's charge, so they aren't transition levels. The nearest atoms needn't all be bonded.", "host_band_edges_on_r²SCAN's_structure_with_the_mean_potentials_aligned": {"r²SCAN": {"valence_band_top_eV": 0.0, "conduction_band_bottom_eV": 0.39}, "HSE06": {"valence_band_top_eV": -0.14, "conduction_band_bottom_eV": 0.62}}, "host_static_permittivity_in_r²SCAN_principal_values": [17.6, 17.6, 17.6], "r²SCAN": {"moments_and_shares": "within VASP's atomic spheres", "by_charge": {"+1": {"nearest_atoms_Å": {"Ge": [2.49, 2.5, 2.52, 2.52, 2.75, 2.86, 2.86, 2.88, 2.89, 2.98]}, "largest_move_of_a_host_atom_Å": 0.11, "the_cell's_moment_μB": 3, "moment_on_the_guest_μB": 2.7, "highest_filled_orbital": {"eV": -0.2, "percent_on_the_guest": 3}, "lowest_empty_orbital": {"eV": 0.67, "percent_on_the_guest": 62}}, "0": {"nearest_atoms_Å": {"Ge": [2.42, 2.46, 2.51, 2.56, 2.81, 2.82, 2.83, 2.85, 2.9, 2.94]}, "largest_move_of_a_host_atom_Å": 0.04, "the_cell's_moment_μB": 2, "moment_on_the_guest_μB": 2.22, "highest_filled_orbital": {"eV": 0.28, "percent_on_the_guest": 60}, "lowest_empty_orbital": {"eV": 0.96, "percent_on_the_guest": 10}}}}, "HSE06": {"moments_and_shares": "Hirshfeld's and Voronoi's, in our DFT code", "by_charge": {"+1": {"is_settled": false, "nearest_atoms_Å": {"Ge": [2.51, 2.52, 2.54, 2.54, 2.75, 2.86, 2.86, 2.88, 2.88, 2.96]}, "largest_move_of_a_host_atom_Å": 0.12, "the_cell's_moment_μB": 3, "moment_on_the_guest_μB": 2.77, "highest_filled_orbital": {"eV": -0.29, "percent_on_the_guest": 1}, "lowest_empty_orbital": {"eV": 1.24, "percent_on_the_guest": 10}}}}, "DD-RSH-CAM": {"moments_and_shares": "Hirshfeld's and Voronoi's, in our DFT code", "by_charge": {"+2": {"nearest_atoms_Å": {"Ge": [2.56, 2.56, 2.58, 2.61, 2.81, 2.84, 2.84, 2.92, 2.92, 2.98]}, "largest_move_of_a_host_atom_Å": 0.14, "the_cell's_moment_μB": 4, "moment_on_the_guest_μB": 3.57, "highest_filled_orbital": {"eV": -0.3, "percent_on_the_guest": 0}, "lowest_empty_orbital": {"eV": 0.9, "percent_on_the_guest": 20}}, "+1": {"nearest_atoms_Å": {"Ge": [2.52, 2.53, 2.56, 2.56, 2.76, 2.87, 2.87, 2.88, 2.88, 2.96]}, "largest_move_of_a_host_atom_Å": 0.14, "the_cell's_moment_μB": 3, "moment_on_the_guest_μB": 3.0, "highest_filled_orbital": {"eV": -0.27, "percent_on_the_guest": 1}, "lowest_empty_orbital": {"eV": 1.1, "percent_on_the_guest": 10}}}}}, "structure": {"host": {"relaxed_in": "r²SCAN", "relaxed_by": "our DFT code", "origin_choice": 2, "cell": {"a": 5.676}, "sites": [["Ge", "8a", 0.125, 0.125, 0.125]], "starting_structure": "a measured one from the Crystallography Open Database"}, "defect_in_r²SCAN": {"supercell_vectors_Å": [[8.515, -8.515, 0.0], [8.515, 0.0, 8.515], [0.0, -8.515, 8.515]], "the_16_nearest_atoms_from_the_guest_by_charge_Å": {"+1": [["Ge", -1.4, -1.4, -1.51], ["Ge", 1.42, 1.42, -1.5], ["Ge", 1.5, -1.48, 1.38], ["Ge", -1.48, 1.51, 1.38], ["Ge", 0.01, 0.01, 2.75], ["Ge", -2.86, 0.04, -0.07], ["Ge", 0.03, -2.86, -0.07], ["Ge", -0.01, 2.88, -0.07], ["Ge", 2.89, -0.01, -0.06], ["Ge", 0.01, 0.01, -2.98], ["Ge", -1.41, -1.41, 4.18], ["Ge", 1.44, 1.44, 4.18], ["Ge", -1.42, -4.25, 1.35], ["Ge", -4.25, -1.42, 1.35], ["Ge", 1.44, 4.27, 1.36], ["Ge", 4.28, 1.44, 1.36]], "0": [["Ge", 1.4, 1.41, -1.37], ["Ge", -1.47, -1.43, -1.37], ["Ge", 1.4, -1.43, 1.52], ["Ge", -1.48, 1.42, 1.52], ["Ge", -0.03, -0.01, -2.81], ["Ge", -0.05, 2.82, 0.06], ["Ge", 2.83, -0.02, 0.05], ["Ge", -0.03, -2.85, 0.05], ["Ge", -2.9, 0.0, 0.06], ["Ge", -0.04, -0.01, 2.94], ["Ge", 1.39, -1.44, -4.19], ["Ge", -1.46, 1.42, -4.19], ["Ge", 4.22, -1.45, -1.35], ["Ge", -1.46, 4.23, -1.35], ["Ge", 1.39, -4.26, -1.35], ["Ge", 4.22, 1.41, 1.5]]}}}, "notes": {"on all the methods": ["Charges from +4 to −4 were calculated, in a supercell of 54 atoms whose images lie 12.0 Å apart. There, at one mean-value k-point, away from Γ, VASP relaxed 87 defect structures with PBEsol, and then, with r²SCAN, the best at each charge that the defect held. A relaxation stops, often at its first step in the second functional, once it is predicted to gain under 4 meV more in the first or 8 meV in the second (16 after its first step), and that gain is counted. One that runs out of steps may have up to 50 meV left. The size correction (after Kumagai and Oba) uses a static permittivity of 17.6. Across a direct gap of only 0.35 eV that permittivity may be too large, and so the correction too small. Of the structures in PBEsol, 36 began from random places, at charges of +2, +1 and 0. Where PBEsol left other forms near the best there, the lowest few were relaxed in r²SCAN too. Last, seven in PBEsol began from the best structure of a nearby charge. That stage, with its finds carried to nearby charges, lowered the first supercell's own state by 0.05 eV at 0.", "Only its likeliest places and some random ones were calculated, so a lower one may have been missed.", "A guest that takes a host atom's site, and leaves that atom between the others, can count as this defect too, but the search often misses such forms. The values aren't compared with those of the two as separate defects, which may cost less.", "Only the nearest neighbours are listed, so longer bonds may be left out.", "Every value leaves out spin–orbit coupling, which in r²SCAN narrows the host's gap by 0.09 eV (26%).", "The host was relaxed with its symmetry kept. On a coarser k-mesh that both codes took, VASP's gap with the supercell's PAW files differs from our DFT code's in HSE06 by −0.033 eV (−4.3%), and in DD-RSH-CAM by −0.028 eV (−4.0%).", "DD-RSH-CAM's share of exact exchange comes from the electronic permittivity in r²SCAN, and wasn't made self-consistent. Fitted to the screening in the random-phase approximation on r²SCAN's bands, its inverse range is 1.20 Å⁻¹.", "On r²SCAN's lattice Ge's conduction-band bottom lies at Γ in r²SCAN, and in HSE06 the valleys at Γ and L are level to within 0.01 eV. A shallow donor's estimate takes the mass at Γ, which is much lighter, so it is too shallow.", "The search can still miss a lower structure. In 91 settled defects of a random sample, twelve further random starting structures at each charge that they held lowered the least energy at some Fermi level by over 0.1 eV in 11, in r²SCAN's first supercell. The median of those falls was 0.4 eV (17% of the gap), and the largest 1.9 eV. Counting unstable charges too, 27 of 424 states fell by over 0.1 eV. This record's values include no such further random structures.", "At a charge of 0, the stage with random starts replaced the search's earlier state, for a gain of under 0.5 eV. That earlier state didn't go on to any larger supercell or hybrid, where it could be the lower. ", "To scale any error here, 0.1 eV is 13% of this crystal's gap in HSE06. The tests and other runs of ours that the methods' notes cite mostly used earlier builds of the programs."], "on r²SCAN": ["At a charge of −4, HSE06's search found another spin lower, by up to 0.33 eV. That may not have been run or counted in r²SCAN, so its energy there may be too high, and a level wrong or missing.", "Aligned by the mean electrostatic potential, HSE06's valence-band top lies 0.14 eV below r²SCAN's, and its conduction-band bottom 0.23 eV above r²SCAN's, whose gap is 0.39 eV with the supercell's settings. Unless it is said below, a deep level stays put while those edges move, so its depth changes by that edge's shift.", "With r²SCAN, VASP also relaxed the states that are stable or nearly so in a larger supercell, of 128 atoms whose images lie 16.1 Å apart, and corrected them likewise. That changed their energies by +0.07 eV at +1 and +0.02 eV at 0. In that cell they and the perfect crystal were last relaxed with four k-points in place of one, which by itself changed their energies by up to 0.04 eV. The results include those changes, while the structures and the relaxation that follows a capture are the first cell's. Any other charge takes the change of the nearest one that was repeated. Counting from the valence-band top, the first cell alone gave (+1/0) at 0.51 eV.", "At a charge of +1, with three unpaired electrons and 92% of the atoms' spin on one Fe, it has 10 Ge at 2.49 to 2.98 Å. At a charge of 0, with two unpaired electrons and 92% of the atoms' spin on one Fe, it has 10 Ge at 2.42 to 2.94 Å.", "From its element at 0 K, whatever else that would form, it costs 0.11 eV less.", "At a charge of 0 the defect can capture a hole from the valence-band top, which frees 0.46 eV. The atoms then move, by 2.0 amu^½ Å in mass-weighted distance, and give 0.12 eV to phonons, so the emission peaks at 0.34 eV. Of that relaxation, 0.02 eV is the correction for the cell's size. The motion and its forces are only those within the cell. By the forces that set off that motion, the phonons' mean energy is 20 meV, and so the Huang–Rhys factor is 5.8. That makes the band 0.12 eV wide at half its height in the cold, and 0.19 eV at 300 K. The two states' parabolas cross 0.24 eV up, which is the classical barrier to capture without light. Any error in HSE06's gap passes into these energies. Stiff modes rule the phonons' mean energy, so the Huang–Rhys factor is a lower bound. This isn't the light of a transition within Fe's own d or f shells, which wasn't calculated. In our tests of an earlier version of this method in GaN, emission peaks were 0.15 to 0.9 eV too low, or 4 to 26% of its gap.", "Where Fe has a partly filled d or f shell, its levels are less sure, since r²SCAN misplaces such a shell. At a charge of +2 a state with two unpaired electrons lay lowest in PBEsol, but had some of its charge in a band. So the one that was kept, with four unpaired electrons, may be an excited state, and that charge more stable than it seems. At a charge of +3 a state with three unpaired electrons lay lowest in PBEsol, but had some of its charge in a band. So the one that was kept, with five unpaired electrons, may be an excited state, and that charge more stable than it seems.", "With the Fermi level at the valence-band top, the formation energy is 5.52 eV at a charge of −2, 6.90 eV at −3 and 8.60 eV at −4. By these runs those charges are never stable, and in a larger cell the defect may not keep them.", "No formation energy is given at a charge of +4 or +3, where the spin that lay lowest in PBEsol had some of its charge in a band, so that the one that was kept may be an excited state.", "At a charge of +2, where it isn't stable, the last carriers may be the band's own, which only so small a cell holds near the defect.", "The chemical potentials rest on energies at 0 K in r²SCAN, by our DFT code, of the elements, the host and any competing phases, each relaxed within its symmetry and searched for lower magnetic states in small cells. Those phases were picked from lists of known and predicted crystals by earlier calculations and learned potentials' estimates, so one may have been missed. Unmeasured cells that seem to be only the host with a little of the guest weren't counted."], "on HSE06": ["Our DFT code then relaxed the perfect cell and twelve of the defect's structures in HSE06, on the same lattice. The perfect cell's atoms hardly moved. The valence-band top is the perfect cell's highest level, moved by HSE06's step from its k-point to the true top, and the gap of 0.8 eV is HSE06's by our DFT code.", "At each structure's end our DFT code searched for a lower electronic state, with the net spin free. The atoms were held in that search, so it can miss a state that is lower only once they have moved. At a charge of −2 it found a state 0.20 eV lower, with a net moment of 0.0 μB, which isn't counted, since a carrier is in a band or a wide orbital there, which gains too much by exchange with itself in so small a cell. At a charge of −4 the state that counts is that search's, with two unpaired electrons, and lies 0.33 eV below the state with no net spin from which the search began, which is part of its gain on relaxing.", "With r²SCAN, VASP also relaxed the states that are stable or nearly so in a larger supercell, of 128 atoms whose images lie 16.1 Å apart, and corrected them likewise. That changed their energies by +0.07 eV at +1 and +0.02 eV at 0. In that cell they and the perfect crystal were last relaxed with four k-points in place of one, which by itself changed their energies by up to 0.04 eV. HSE06 wasn't run in that cell, and its energies at those charges are given the same changes. Any other charge takes the change of the nearest one that was repeated.", "As the Fermi level rises through the gap, the defect's charge goes from +1 to 0. (+1/0) isn't settled: at a charge of 0, a further electron may well be held like the one before it, but this method can't show by how much. It isn't known whether the defect can turn negative.", "Counting from the valence-band top, the study from r²SCAN's energies, in the same gap, has (+1/0) at 0.46 eV.", "At a charge of +1, with three unpaired electrons and 92% of the atoms' spin on one Fe, it has 10 Ge at 2.51 to 2.96 Å.", "In HSE06 some of the charge is in a band at a charge of +4 and +3, so those are left out.", "The defect's own relaxation in HSE06 gained 0.03 eV at +2, 0.01 eV at +1, 0.00 eV at 0, 0.09 eV at −1, 0.01 eV at −2, 0.10 eV at −3 and 0.33 eV at −4.", "Where Fe has a partly filled d or f shell, its levels are less sure, since its starting structures and spins come from semilocal functionals, and a hybrid too can misplace such a shell.", "These further numbers aren't settled. By HSE06's own states, at +4, +3, +2, +1, 0, −1, −2, −3 and −4, (+1/0) lies 0.11 eV inside the conduction band."], "on DD-RSH-CAM": ["Our DFT code then relaxed the perfect cell and 13 of the defect's structures in DD-RSH-CAM, on the same lattice. The perfect cell's atoms hardly moved. The valence-band top is the perfect cell's highest level, moved by DD-RSH-CAM's step from its k-point to the true top, and the gap of 0.7 eV is DD-RSH-CAM's by our DFT code. DD-RSH-CAM's share of exact exchange falls from 100% at short range to 6% at long range, which is the inverse of the crystal's electronic permittivity, and is half way between at 0.4 Å.", "At each structure's end our DFT code searched for a lower electronic state, with the net spin free. The atoms were held in that search, so it can miss a state that is lower only once they have moved. At a charge of 0 the state that counts is that search's, with four unpaired electrons, and lies 0.07 eV below the state with two unpaired electrons from which the search began, which is part of its gain on relaxing. At a charge of −1 the state that counts is that search's, with three unpaired electrons, and lies 0.13 eV below the state with one unpaired electron from which the search began, which is part of its gain on relaxing. At a charge of −2 the state that counts is that search's, with two unpaired electrons, and lies 2.86 eV below the state with no net spin from which the search began, which is part of its gain on relaxing. At a charge of −4 the state that counts is that search's, with two unpaired electrons, and lies 1.90 eV below the state with no net spin from which the search began, which is part of its gain on relaxing.", "At a charge of 0 the defect was also relaxed from the structure and spin that it has in HSE06, which gave no clearly lower state that it holds tightly.", "With r²SCAN, VASP also relaxed the states that are stable or nearly so in a larger supercell, of 128 atoms whose images lie 16.1 Å apart, and corrected them likewise. That changed their energies by +0.07 eV at +1 and +0.02 eV at 0. In that cell they and the perfect crystal were last relaxed with four k-points in place of one, which by itself changed their energies by up to 0.04 eV. DD-RSH-CAM wasn't run in that cell, and its energies at those charges are given the same changes. Any other charge takes the change of the nearest one that was repeated.", "As the Fermi level rises through the gap, the defect's charge goes from +2 to +1, then 0. (+2/+1) lies 0.26 eV above the valence-band top and 0.45 eV below the conduction-band bottom. (+1/0) isn't settled: at a charge of 0, a further electron may well be held like the one before it, but this method can't show by how much. It isn't known whether the defect can turn negative.", "Counting from the valence-band top, the study from r²SCAN's energies, in HSE06's gap of 0.8 eV, has (+1/0) at 0.46 eV. That puts (+1/0) 0.30 eV below HSE06's conduction-band bottom.", "At a charge of +2, with four unpaired electrons and 89% of the atoms' spin on one Fe, it has 10 Ge at 2.56 to 2.98 Å. At a charge of +1, with three unpaired electrons and 95% of the atoms' spin on one Fe, it has 10 Ge at 2.52 to 2.96 Å.", "In DD-RSH-CAM some of the charge is in a band at a charge of +4 and +3, so those are left out.", "The defect's own relaxation in DD-RSH-CAM gained 0.11 eV at +2, 0.03 eV at +1, 0.23 eV at 0, 0.59 eV at −1, 3.47 eV at −2, 0.31 eV at −3 and 2.02 eV at −4.", "At a charge of +2 the defect can capture an electron from the conduction-band bottom, which frees 0.45 eV. The atoms then move, by 1.6 amu^½ Å in mass-weighted distance, and give 0.06 eV to phonons, so the emission peaks at 0.39 eV. By the forces that set off that motion, the phonons' mean energy is 22 meV, and so the Huang–Rhys factor is 2.6. That makes the band 0.09 eV wide at half its height in the cold, and 0.13 eV at 300 K. The two states' parabolas cross 0.64 eV up, which is the classical barrier to capture without light. Any error in DD-RSH-CAM's gap passes into these energies. Stiff modes rule the phonons' mean energy, so the Huang–Rhys factor is a lower bound. This isn't the light of a transition within Fe's own d or f shells, which wasn't calculated. This hybrid's light, as it's calculated here, wasn't checked against measurement. This capture's relaxation rests on one k-point in the first supercell, and has no usable check on more. ", "Where Fe has a partly filled d or f shell, its levels are less sure, since its starting structures and spins come from semilocal functionals, and a hybrid too can misplace such a shell. That near the valence-band top, and at so high a charge, (+2/+1) may not lie in the gap at all, given the error of the correction for the cell's size.", "These further numbers aren't settled. By DD-RSH-CAM's own states, at +4, +3, +2, +1, 0, −1, −2, −3 and −4, (+1/0) lies 0.10 eV inside the conduction band. The energy of so spread an electron depends on the cell. At its one k-point, the perfect crystal's lowest empty level lies 0.60 eV above the conduction-band bottom, and the electron gains up to 0.10 eV by exchange with itself."]}, "run_times": ["HSE06 single point, with a search for lower states, in our DFT code (54 atoms): 10 s on one H200.", "HSE06 relaxation, with a search for lower states, in our DFT code, 13 runs (54 to 55 atoms): 13 to 70 s each on one H200.", "HSE06 band edges of the host in our DFT code (2 atoms): 6 s on 16 vCPUs (AMD EPYC).", "DD-RSH-CAM single point, with a search for lower states, in our DFT code, 2 runs (54 to 55 atoms): 28 to 56 s each on one H200.", "DD-RSH-CAM relaxation, with a search for lower states, in our DFT code, 15 runs (54 to 55 atoms): 13 to 121 s each on one H200.", "DD-RSH-CAM band edges of the host in our DFT code (2 atoms): 6 s on 16 vCPUs (AMD EPYC).", "HSE06 single point of a reference in our DFT code (1 atoms): 43 s on 8 vCPUs (AMD EPYC).", "r²SCAN single point, with a search for lower states, in our DFT code, 3 runs (54 to 55 atoms): 46 to 211 s each on 8 vCPUs (AMD EPYC).", "r²SCAN single point of a reference in our DFT code (1 atoms): 4 s on 8 vCPUs (AMD EPYC)."]}